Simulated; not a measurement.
{"formula": "YbCuAs2", "space_group": "P4/nmm", "property": "plasma frequency and Fermi velocity", "method": {"name": "r²SCAN", "program": "The DFT code and BoltzTraP2 26.3.1", "known_error": "In our tests on 28 metals, its plasma frequencies missed the measured ones by 13% in the median and were mostly too high, most of all in the magnets Fe and FeSn, at 1.7 and 2.6 times the measured."}, "notes": ["BoltzTraP2 interpolated the bands from 8575 irreducible k-points. The sums over the Fermi surface are at 300 K, without spin–orbit coupling. The plasma frequency is Drude's, unscreened. All electrons are taken to have one mean free path λ, which isn't calculated. Correlations that make electrons heavier are left out.", "These are the figures of the magnetic order that is given, and can change much with that order.", "The remaining notes are on the crystal's structure and ground state.", "r²SCAN binds trivalent Yb too weakly, by about 0.6 eV for each Yb atom beyond its usual error, and divalent YbCl₂ by 0.4, in our tests against measurement. It also puts Yb's filled 4f levels too high, which narrows the gap of a compound of divalent Yb or closes it."], "caution": "Some of these results are doubtful; see the notes after them.", "values": {"plasma_frequency_eV": 3.1, "rms_fermi_velocity_1e5_m_per_s": 2.93, "resistivity_times_mean_free_path_1e-16_ohm_m2": 16.8, "lowest_plasma_frequency_eV": 2.01, "highest_plasma_frequency_eV": 3.52, "resistivity_times_mean_free_path_along_best_axis_1e-16_ohm_m2": 13.5, "resistivity_times_mean_free_path_along_worst_axis_1e-16_ohm_m2": 33.0}, "structure": {"origin_choice": 2, "cell": {"a": 3.899, "c": 9.726}, "sites": [["Yb", "2c", 0.25, 0.25, 0.2631], ["Cu", "2a", 0.75, 0.25, 0], ["As", "2b", 0.75, 0.25, 0.5], ["As", "2c", 0.25, 0.25, 0.846]], "relaxed_in": "r²SCAN", "starting_structure": "a calculated one from the Materials Project"}, "ground_state": {"method": "r²SCAN", "program": "dft", "energy_above_hull_meV_per_atom": 0, "magnetic_order": "antiferromagnetic", "kind_of_order_is_decided_in_this_method": false}, "notes_on_the_results": {"notes": ["The plasma frequency is 3.52 eV in the ab plane and 2.01 along c, with a root mean square of 3.10. On their own k-mesh, these sums have 0.79 states per eV and atom at the Fermi level.", "The resistivity times λ is 13.5 × 10⁻¹⁶ Ω m² in the ab plane and 33.0 along c, with a harmonic mean of 16.8.", "These figures aren't quite converged: between the two densest k-meshes that were used, the lowest, the middle and the highest plasma frequency differ by 0.02, 0.15 and 0.15 eV, and their root mean square by 4%.", "The remaining notes are on the crystal's structure and ground state.", "The magnetic order is undecided, since the lowest states are too close to rank with confidence. Only some starts reach its moments, and DFT often gives such a metal moments that the real one lacks, so this one's may not be real.", "Spin–orbit coupling takes the ground state's density of states at the Fermi level from 0.79 to 1.12 per eV per atom. So large a change may come from a sharp peak, and is then unreliable.", "Spin–orbit coupling takes the ground state's largest spin moment from 0.21 to 0.13 μB."]}, "run_times": {"this_property": ["r²SCAN single point with band energies, 59 runs (16 atoms, 324 k-points, spin-polarised): from 54 s (bands at 44 k-points) to 5.0 min (bands at 296 k-points) on 16 vCPUs, summing to 2.0 h.", "BoltzTraP2, band interpolation and Boltzmann transport, 5 runs (16 atoms, 46 bands): from 26 s (200 irreducible k-points) to 44 s (1,224 irreducible k-points) on 4 vCPUs (AMD EPYC), summing to 2.7 min.", "BoltzTraP2, band interpolation and Boltzmann transport, 2 runs (16 atoms, 46 bands): 1.9 min (3,250 irreducible k-points) and 8.0 min (8,575 irreducible k-points) on 32 vCPUs (AMD EPYC).", "Together these used 38 vCPU-hours."]}}